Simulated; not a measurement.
{"formula": "Al2TeSe2", "space_group": "I4_1md", "property": "infrared spectrum", "method": {"name": "r²SCAN+rVV10, from the harmonic vibrations at Γ and the Born charges, with the response to a field in r²SCAN", "program": "dft", "known_error": "In our tests of r²SCAN on 200 measured infrared and Raman lines of 41 crystals, half of the frequencies were within 1.6% and nine in ten within 7%, soft ones worst, but no intensity was compared with a measurement."}, "notes": ["By symmetry, the optical modes are 5B1 + 2B2, seen in Raman spectra alone; 4A1 + 7E, seen in both Raman and infrared spectra; and 2A2, seen in neither.", "Only a few kinds of bond are examined in naming a mode's motion, so it may also stretch others.", "The lines are at their harmonic, transverse frequencies. Stability away from Γ wasn't calculated. Intensities are areas, averaged over directions and for a mole of the formula as it's written. A relative one has the largest as 100, and is null where symmetry forbids the line. Brackets give the direction of the field that is absorbed. Only the main shares of the kinetic energy are given.", "The values leave out spin–orbit coupling.", "The remaining notes are on the crystal's structure and ground state.", "The gap in r²SCAN+rVV10 is typically 20 to 30% too narrow, by our tests.", "With spin–orbit coupling a gap in r²SCAN+rVV10 is usually too narrow, so it needn't be nearer the real one than the gap without."], "structure": {"cell": {"a": 7.27, "c": 10.669}, "sites": [["Al", "8b", 0, 0.2213, 0], ["Te", "4a", 0, 0, 0.6017], ["Se", "8b", 0, 0.25, 0.2249]], "relaxed_in": "r²SCAN+rVV10", "starting_structure": "a calculated one, made by putting other elements into a structure from the Materials Project or the Crystallography Open Database and relaxing it with the learned potential PET-OMat"}, "values": {"infrared_active_lines": 11, "strongest_line_cm-1": 294, "its_intensity_km_per_mol": 820, "total_intensity_km_per_mol": 1540, "highest_polar_longitudinal_frequency_cm-1": 443, "lines": [{"frequency_cm-1": 52, "symmetry": "E (⊥ c)", "relative_intensity": 0, "raman_active": true, "kinetic_energy": "Te 84%"}, {"frequency_cm-1": 65, "symmetry": "B2", "relative_intensity": null, "raman_active": true, "kinetic_energy": "Se 79%, Al 21%"}, {"frequency_cm-1": 75, "symmetry": "E (⊥ c)", "relative_intensity": 0, "raman_active": true, "kinetic_energy": "Se 42%, Te 35%, Al 22%"}, {"frequency_cm-1": 76, "symmetry": "B1", "relative_intensity": null, "raman_active": true, "kinetic_energy": "Te 81%"}, {"frequency_cm-1": 93, "symmetry": "E (⊥ c)", "relative_intensity": 0, "raman_active": true, "kinetic_energy": "Se 83%"}, {"frequency_cm-1": 117, "symmetry": "A2", "relative_intensity": null, "raman_active": false, "kinetic_energy": "Se 80%, Al 20%"}, {"frequency_cm-1": 119, "symmetry": "A1 (∥ c)", "relative_intensity": 0, "raman_active": true, "kinetic_energy": "Te 50%, Se 38%"}, {"frequency_cm-1": 158, "symmetry": "B1", "relative_intensity": null, "raman_active": true, "kinetic_energy": "Se 85%"}, {"frequency_cm-1": 175, "symmetry": "E (⊥ c)", "relative_intensity": 0, "raman_active": true, "kinetic_energy": "Se 65%, Te 33%"}, {"frequency_cm-1": 177, "symmetry": "A1 (∥ c)", "relative_intensity": 0, "raman_active": true, "kinetic_energy": "Se 84%"}, {"frequency_cm-1": 213, "symmetry": "B1", "relative_intensity": null, "raman_active": true, "kinetic_energy": "Se 88%"}, {"frequency_cm-1": 272, "symmetry": "A2", "relative_intensity": null, "raman_active": false, "kinetic_energy": "Al 80%, Se 20%", "motion": "stretches Al–Se"}, {"frequency_cm-1": 274, "symmetry": "B2", "relative_intensity": null, "raman_active": true, "kinetic_energy": "Al 79%, Se 21%", "motion": "stretches Al–Se"}, {"frequency_cm-1": 294, "symmetry": "E (⊥ c)", "relative_intensity": 100, "raman_active": true, "kinetic_energy": "Al 77%, Se 22%", "motion": "stretches Al–Se"}, {"frequency_cm-1": 315, "symmetry": "A1 (∥ c)", "relative_intensity": 41, "raman_active": true, "kinetic_energy": "Al 75%, Se 25%", "motion": "stretches Al–Se"}, {"frequency_cm-1": 334, "symmetry": "E (⊥ c)", "relative_intensity": 8, "raman_active": true, "kinetic_energy": "Al 80%, Se 16%", "motion": "stretches Al–Se"}, {"frequency_cm-1": 380, "symmetry": "E (⊥ c)", "relative_intensity": 26, "raman_active": true, "kinetic_energy": "Al 86%", "motion": "stretches Al–Se"}, {"frequency_cm-1": 382, "symmetry": "B1", "relative_intensity": null, "raman_active": true, "kinetic_energy": "Al 87%", "motion": "stretches Al–Se"}, {"frequency_cm-1": 387, "symmetry": "B1", "relative_intensity": null, "raman_active": true, "kinetic_energy": "Al 93%", "motion": "stretches Al–Se"}, {"frequency_cm-1": 435, "symmetry": "A1 (∥ c)", "relative_intensity": 10, "raman_active": true, "kinetic_energy": "Al 91%", "motion": "stretches Al–Te and Al–Se"}]}, "ground_state": {"method": "r²SCAN+rVV10", "program": "dft", "energy_above_hull_meV_per_atom": 0, "magnetic_order": "none"}, "notes_on_the_results": {"notes": ["The Born charges, as means over directions and each element's atoms, are 2.31 for Al, −1.36 for Te and −1.63 for Se. A line's dipole needn't follow from the mean Born charges, since their principal values run from 1.60 to 3.32 for Al, from −2.33 to −0.72 for Te and from −2.00 to −1.02 for Se."]}, "run_times": {"this_property": ["r²SCAN+rVV10 finite-difference Γ-point phonons with their ground state (10 atoms, 75 k-points): 52 s on 16 vCPUs (Intel Xeon).", "r²SCAN DFPT permittivity and Born charges with their ground state (10 atoms, 75 k-points, further k-points of its own for the field's response): 16 s on 16 vCPUs (AMD EPYC).", "Together these used 18 vCPU-minutes."]}}